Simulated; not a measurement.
{"formula": "NpSe3", "space_group": "P2_1/m", "property": "altermagnetism and spin splitting", "method": {"name": "r²SCAN+rVV10", "program": "dft", "known_error": "Its classing of a given order agreed with a second analysis for all 137 antiferromagnets in our tests, so it is as sure as the calculated order and structure."}, "notes": ["The values leave out spin–orbit coupling.", "The remaining notes are on the crystal's structure and ground state.", "A partly filled 5f shell has several states in r²SCAN, and a calculation can end in one that is up to 0.1 eV per atom above the lowest, with another gap and another ranking of the magnetic orders.", "The moments on neptunium are the spins alone, without the orbital moment, which opposes the spin and is usually as large or larger. The real moments on neptunium, and their order, may be quite different, or they may vanish.", "r²SCAN puts the filled 5f levels of neptunium too high and the empty ones too low, which can close a gap.", "r²SCAN+rVV10 can give a metal moments that are too large, or that the real one lacks, and can choose the wrong order."], "caution": "The crystal's structure or ground state is in some doubt; see the notes after the results.", "values": {"is_altermagnet": false, "largest_spin_moment_within_a_sphere_μB": 3.07}, "structure": {"cell": {"a": 5.638, "b": 4.106, "c": 9.44, "beta": 97.5}, "sites": [["Np", "2e", 0.2172, 0.25, 0.3465], ["Se", "2e", 0.0367, 0.25, 0.8285], ["Se", "2e", 0.6248, 0.25, 0.8401], ["Se", "2e", 0.7352, 0.25, 0.4367]], "relaxed_in": "r²SCAN+rVV10", "starting_structure": "a calculated one from the Materials Project"}, "ground_state": {"method": "r²SCAN+rVV10", "program": "dft", "energy_above_hull_meV_per_atom": 14, "magnetic_order": "antiferromagnetic", "kind_of_order_is_decided_in_this_method": false}, "notes_on_the_results": {"notes": ["In the calculated order, spins are parallel out to 5.64 Å, and opposed in 1/3 of the Np–Np pairs at 6.98 Å and in none at 7.36 Å. The real crystal's pattern can be another.", "It isn't an altermagnet, since a translation takes one spin's atoms to the other's, which makes the two spins' bands the same at every k-point. None of the orders that were searched is one.", "The remaining notes are on the crystal's structure and ground state.", "The magnetic order is undecided, since the lowest states are too close to rank with confidence.", "The ground state's bands, in r²SCAN+rVV10, touch or overlap only slightly, and that functional can close a real gap.", "Spin–orbit coupling takes the ground state's density of states at the Fermi level from 0.10 to 0.00 per eV per atom."]}}